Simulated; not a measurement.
{"formula": "InAl3N4", "space_group": "Cm", "property": "barrier to an ion's migration", "of": {"ion": "Al", "charge": 3, "mechanism": "interstitial", "path": "the easiest"}, "method": {"name": "r²SCAN in a supercell, on paths from nudged elastic bands in the learned potential PET-MAD", "program": "The DFT code, with UPET 0.3.1 and ASE 3.30 for the paths", "known_error": "For insulators' own interstitials we have compared only four barriers with measurements, and plain r²SCAN was 0.2 to 0.4 eV too low for F in three fluorites, and 0.06 for Ag in AgBr; the highest of those barriers is about 1.0 eV."}, "notes": ["The barrier is the least energy, above the lowest form of one isolated interstitial, at which the hops that were found join into an endless path. The energy to make the interstitial, its binding to other defects, and zero-point motion are left out.", "The supercell has 72 atoms and repeats every 9.6 Å, with the crystal's lattice held. The interstitial is made by adding Al³⁺, against a uniform background charge, so no polaron goes with it. A real interstitial may take a lower charge than that.", "The potential's own values and the hops' lengths come from structures that the learned potential PET-MAD relaxed and DFT didn't. The potential was trained on r²SCAN, and has no notion of charge.", "Within one search, any second potential only recalculates the energies, with no atom moved, and its figures aren't given here.", "An element's sites are numbered in the order in which the structure lists them.", "Fixed settings of the search for hops, unless a run says otherwise: BFGS relaxes the defect's forms to 0.015 eV/Å or for 150 steps, whichever comes first. A band starts with 5 to 9 images between its ends, and has springs of 1 eV/Å² and the improved tangent. FIRE moves it to 0.3 eV/Å or for 25 steps, and then, with its top image climbing and looser limits for the others, to 0.04 eV/Å or for 80 steps. A band that passes a resting place is split there. A top image that hasn't settled is then moved on its own, by BFGS. A hop is given up if its ends relax to other places, if over 0.12 eV/Å is left on its top image, or if an atom jumps over 2.2 Å between images. In a larger cell BFGS relaxes each form and saddle to 0.01 eV/Å or for 110 steps, with a saddle kept from moving along its band. Any band still running 120 minutes into the search is stopped, and so is any relaxation at 180 minutes.", "Fixed settings of DFT's correction of a hop: it takes up to 10 quasi-Newton steps, which start from the potential's force constants and move no atom over 0.2 Å. They end once the next is predicted to change the energy by under 0.02 eV, or 0.06 after the last that is allowed, and that change is added. A saddle whose first forces reach 0.15 eV/Å (rms) is also tested by a step off it, if any step is left.", "The remaining notes are on the crystal's structure and ground state.", "The gap in r²SCAN is typically 20 to 30% too narrow, by our tests."], "caution": "Some of these results are doubtful; see the notes after them.", "values": {"barrier_eV": 1.25, "path_crosses_the_crystal": "along b", "hops_calculated_in_DFT": [{"between": "form A and form C", "atoms_move_by_Å": [2.33, 2.12, 0.97], "saddle_above_the_lowest_form_eV": 1.25}, {"between": "form B and form C", "atoms_move_by_Å": [2.33, 2.33, 1.07, 0.97], "saddle_above_the_lowest_form_eV": 1.25}, {"between": "form A and form C", "atoms_move_by_Å": [2.33, 2.12, 0.97], "saddle_above_the_lowest_form_eV": 1.25}, {"between": "form A and form C", "atoms_move_by_Å": [2.81, 1.98, 0.97], "saddle_above_the_lowest_form_eV": 1.46}, {"between": "form B and form C", "atoms_move_by_Å": [1.68, 1.64, 0.97], "saddle_above_the_lowest_form_eV": 1.46}, {"between": "form B and form C", "atoms_move_by_Å": [2.22, 1.64, 0.97], "saddle_above_the_lowest_form_eV": 1.48}, {"between": "form A and form B", "atoms_move_by_Å": [2.33, 2.12, 1.07], "saddle_above_the_lowest_form_eV": 1.57}, {"between": "form A and form A", "atoms_move_by_Å": [2.12, 2.12], "saddle_above_the_lowest_form_eV": 1.57}], "energy_above_the_lowest_form_eV": {"form A": 0.0, "form B": 0.03}, "neighbours_of_the_ion_that_moves_farthest": {"at_the_limiting_saddle": "3 N at 1.80 to 1.93 Å and 5 Al at 2.45 to 2.86 Å", "nearest_other_atom_there": "N at 2.63 Å", "nearest_N_there_had_they_not_moved": "1.68 to 2.12 Å", "nearest_N_when_it_is_on_its_lattice_site": "4 at 1.87 to 1.96 Å"}, "by_the_learned_potential_alone": {"barrier_without_size_correction_eV": null, "energies_along_the_limiting_hop_without_size_correction_eV": [0.0, 0.33, 0.44, 0.98, 1.3, 0.95, 0.51], "limiting_hop_bows_by_Å": 0.6}}, "structure": {"cell": {"a": 11.774, "b": 3.202, "c": 5.575, "beta": 117.84}, "sites": [["In", "2a", 0, 0, 0], ["Al", "2a", 0.2443, 0, 0.5813], ["Al", "2a", 0.4968, 0, 0.5036], ["Al", "2a", 0.7546, 0, 0.0932], ["N", "2a", 0.2037, 0, 0.2049], ["N", "2a", 0.4232, 0, 0.734], ["N", "2a", 0.6861, 0, 0.6944], ["N", "2a", 0.9375, 0, 0.2983]], "relaxed_in": "r²SCAN", "starting_structure": "an ordered model of a disordered alloy, made by putting other elements into a structure from the Materials Project or the Crystallography Open Database and relaxing it with the learned potential PET-OMat"}, "ground_state": {"method": "r²SCAN", "program": "dft", "energy_above_hull_meV_per_atom": 85, "magnetic_order": "none"}, "notes_on_the_results": {"notes": ["As the potential relaxes it in this supercell, without DFT, the interstitial can rest in several forms. Form A is at (0.84, 0.00, 0.50), with 5 N at 1.88 to 2.19 Å, 1 more N at 2.42 Å and 1 In at 2.74 Å. Form B, which is 0.06 eV higher, is a pair of Al atoms 2.51 Å apart, in place of one on a site of Al3. Form C, which is 0.51 eV higher, is a pair of Al atoms 2.53 Å apart, in place of one on a site of Al2.", "For the lowest interstitial and the other form, DFT's energy is that of a structure which the potential relaxed and DFT didn't, since DFT's forces on it were already small. The path also needs 1 other kind of hop, with a lower saddle, which this calculation left to the potential.", "The barrier isn't corrected for the strain between the defect and its periodic copies, which is often worth 0.1 eV. The potential's correction, from a cell of 288 atoms (14.2 Å), wasn't applied, since its energies, on structures that it relaxed and DFT didn't, shift there against each other by up to 0.51 eV, which is more than strain would explain, so the cell's size may matter more than usual. By a sum over point charges, the charge's interaction with its copies makes the barrier too high by about 2.1 eV divided by the static permittivity, which wasn't calculated.", "On the potential's interstitial and saddle, r²SCAN found forces of 0.09 eV/Å (rms). Relaxing the saddle in r²SCAN moved atoms by up to 0.05 Å. That took 1 step for the saddle.", "Joining hops into one network in all three directions takes 1.65 eV with a size correction, by a calculation that rests partly on structures which only the potential relaxed.", "The potential's own barrier has no value, since the top of a hop that may decide the barrier changes from 1.56 to 1.08 eV between supercells of 72 and 288 atoms. Taken as they stand, its energies give 1.30 eV in this supercell.", "The search follows a limited number of forms and hops, and can miss a lower path. Of 40 candidate hops, 26 were followed to a saddle, and 7 of those proved to be several hops in a row."]}, "run_times": {"this_property": ["The learned potential PET-MAD, relaxations and nudged elastic bands for an interstitial's hops (73 atoms, at least 26 paths, minima and saddles relaxed again with 289 atoms): 70 min on 16 vCPUs (Intel Xeon).", "The learned potential PET-MAD, finite-difference Hessian to precondition DFT's steps, 10 runs (73 atoms): 55 to 96 s each on 4 vCPUs, summing to 12 min.", "r²SCAN single point, 18 runs (73 atoms, 1 k-point, charged cell): 8 to 31 s each on 4 vCPUs, summing to 5.1 min.", "Together these used 20 vCPU-hours."]}}